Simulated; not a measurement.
{"formula": "Ag2ZnAlF7", "space_group": "Imma", "property": "shifts of the vibrations at Γ with pressure", "method": {"name": "harmonic modes at Γ, from force constants by perturbation theory in r²SCAN, in cells with 2% less and more volume, with the shape and atoms relaxed", "program": "The DFT code, with our own scripts for the modes and their slopes", "known_error": "In our tests on 14 insulators without moments, half of 62 measured slopes, all under 10 cm⁻¹ per GPa, were met within 0.4, and nine in ten within 1.1."}, "notes": ["A Grüneisen parameter is −d ln ν/d ln V, and a slope is that times the frequency over the bulk modulus, both at zero pressure and 0 K.", "A line whose frequency is imaginary or zero is given no shift.", "Under 50 cm⁻¹ neither a Grüneisen parameter nor a slope counts as a value, since a small error in the forces can change them much.", "In our tests, two codes' Grüneisen parameters differed by up to 0.15 for lines above 170 cm⁻¹, and mostly by up to 0.4 for those from 90 to 150, and none under 90 was compared. For a line near 90 cm⁻¹ that pressure softens fast, they were −5.9 and −4.4.", "Polar modes are taken at their transverse frequencies.", "A negative frequency is an imaginary one.", "Wavevectors q are in the reciprocal axes of the conventional cell.", "The remaining notes are on the crystal's structure and ground state.", "r²SCAN puts Cu's and Ag's filled d levels too high, so such a compound's gap is typically 1 to 2 eV too narrow, and can close."], "caution": "Some of these results are doubtful; see the notes after them.", "structure": {"cell": {"a": 7.204, "b": 10.119, "c": 7.611}, "sites": [["Ag", "4a", 0, 0, 0], ["Ag", "4c", 0.25, 0.25, 0.25], ["Zn", "4d", 0.25, 0.25, 0.75], ["Al", "4b", 0, 0, 0.5], ["F", "4e", 0, 0.25, 0.8639], ["F", "8h", 0, 0.0868, 0.2893], ["F", "16j", 0.1801, 0.1105, 0.5718]], "relaxed_in": "r²SCAN", "starting_structure": "a calculated one from the Materials Cloud three-dimensional crystals database, as copied in the data set Massive Atomic Diversity"}, "values": {"highest_mode_slope_cm-1_per_GPa": 10.1, "highest_mode_gruneisen_parameter": 1.42, "least_gruneisen_parameter_of_modes_from_50_cm-1": -2.0, "modes": [{"frequency_cm-1": -16, "symmetry": "B1g", "allowed_in": "Raman", "gruneisen_parameter": null, "slope_cm-1_per_GPa": null, "kinetic_energy_and_motion": "F 100%"}, {"frequency_cm-1": -12, "symmetry": "B3u", "allowed_in": "infrared", "gruneisen_parameter": null, "slope_cm-1_per_GPa": null, "kinetic_energy_and_motion": "Ag 97%"}, {"frequency_cm-1": -4, "symmetry": "B1u", "allowed_in": "infrared", "gruneisen_parameter": null, "slope_cm-1_per_GPa": null, "kinetic_energy_and_motion": "Ag 86%"}, {"frequency_cm-1": 42, "symmetry": "B2u", "allowed_in": "infrared", "gruneisen_parameter": null, "slope_cm-1_per_GPa": null, "kinetic_energy_and_motion": "Ag 82%"}, {"frequency_cm-1": 47, "symmetry": "B1u", "allowed_in": "infrared", "gruneisen_parameter": null, "slope_cm-1_per_GPa": null, "kinetic_energy_and_motion": "Ag 87%"}, {"frequency_cm-1": 52, "symmetry": "Au", "allowed_in": "neither Raman nor infrared", "gruneisen_parameter": -2.0, "slope_cm-1_per_GPa": -1.2, "kinetic_energy_and_motion": "Ag 80%, F 15%"}, {"frequency_cm-1": 64, "symmetry": "Au", "allowed_in": "neither Raman nor infrared", "gruneisen_parameter": 2.6, "slope_cm-1_per_GPa": 1.9, "kinetic_energy_and_motion": "Ag 97%"}, {"frequency_cm-1": 67, "symmetry": "B3u", "allowed_in": "infrared", "gruneisen_parameter": 1.7, "slope_cm-1_per_GPa": 1.3, "kinetic_energy_and_motion": "Ag 93%"}, {"frequency_cm-1": 68, "symmetry": "B2u", "allowed_in": "infrared", "gruneisen_parameter": 0.5, "slope_cm-1_per_GPa": 0.3, "kinetic_energy_and_motion": "Ag 70%, F 22%"}, {"frequency_cm-1": 71, "symmetry": "B1u", "allowed_in": "infrared", "gruneisen_parameter": -0.3, "slope_cm-1_per_GPa": -0.2, "kinetic_energy_and_motion": "Ag 83%"}, {"frequency_cm-1": 84, "symmetry": "B3g", "allowed_in": "Raman", "gruneisen_parameter": 1.1, "slope_cm-1_per_GPa": 1.1, "kinetic_energy_and_motion": "F 100%"}, {"frequency_cm-1": 86, "symmetry": "B2u", "allowed_in": "infrared", "gruneisen_parameter": 3.2, "slope_cm-1_per_GPa": 3.2, "kinetic_energy_and_motion": "Ag 49%, Zn 24%, F 23%"}, {"frequency_cm-1": 95, "symmetry": "B3u", "allowed_in": "infrared", "gruneisen_parameter": 1.6, "slope_cm-1_per_GPa": 1.8, "kinetic_energy_and_motion": "Zn 47%, Ag 41%"}, {"frequency_cm-1": 108, "symmetry": "B1u", "allowed_in": "infrared", "gruneisen_parameter": 1.7, "slope_cm-1_per_GPa": 2.1, "kinetic_energy_and_motion": "Ag 44%, Zn 26%, F 26%"}, {"frequency_cm-1": 133, "symmetry": "B2u", "allowed_in": "infrared", "gruneisen_parameter": 2.5, "slope_cm-1_per_GPa": 3.9, "kinetic_energy_and_motion": "F 56%, Ag 36%"}, {"frequency_cm-1": 133, "symmetry": "B2g", "allowed_in": "Raman", "gruneisen_parameter": 0.4, "slope_cm-1_per_GPa": 0.6, "kinetic_energy_and_motion": "F 100%"}, {"frequency_cm-1": 133, "symmetry": "Ag", "allowed_in": "Raman", "gruneisen_parameter": 1.1, "slope_cm-1_per_GPa": 1.7, "kinetic_energy_and_motion": "F 100%"}, {"frequency_cm-1": 136, "symmetry": "B1g", "allowed_in": "Raman", "gruneisen_parameter": 1.5, "slope_cm-1_per_GPa": 2.4, "kinetic_energy_and_motion": "F 100%"}, {"frequency_cm-1": 137, "symmetry": "B3u", "allowed_in": "infrared", "gruneisen_parameter": 0.8, "slope_cm-1_per_GPa": 1.2, "kinetic_energy_and_motion": "Zn 52%, F 34%"}, {"frequency_cm-1": 138, "symmetry": "Au", "allowed_in": "neither Raman nor infrared", "gruneisen_parameter": 1.6, "slope_cm-1_per_GPa": 2.6, "kinetic_energy_and_motion": "Zn 40%, F 34%"}, {"frequency_cm-1": 142, "symmetry": "B1u", "allowed_in": "infrared", "gruneisen_parameter": 1.9, "slope_cm-1_per_GPa": 3.2, "kinetic_energy_and_motion": "F 56%, Ag 37%"}, {"frequency_cm-1": 150, "symmetry": "B3g", "allowed_in": "Raman", "gruneisen_parameter": 1.8, "slope_cm-1_per_GPa": 3.0, "kinetic_energy_and_motion": "F 100%"}, {"frequency_cm-1": 161, "symmetry": "B1u", "allowed_in": "infrared", "gruneisen_parameter": -0.1, "slope_cm-1_per_GPa": -0.1, "kinetic_energy_and_motion": "Zn 54%, F 35%"}, {"frequency_cm-1": 162, "symmetry": "B3u", "allowed_in": "infrared", "gruneisen_parameter": 0.9, "slope_cm-1_per_GPa": 1.6, "kinetic_energy_and_motion": "F 60%, Zn 29%"}, {"frequency_cm-1": 167, "symmetry": "B2g", "allowed_in": "Raman", "gruneisen_parameter": 1.6, "slope_cm-1_per_GPa": 3.1, "kinetic_energy_and_motion": "F 100%"}, {"frequency_cm-1": 170, "symmetry": "Au", "allowed_in": "neither Raman nor infrared", "gruneisen_parameter": 1.42, "slope_cm-1_per_GPa": 2.8, "kinetic_energy_and_motion": "F 47%, Zn 42%"}, {"frequency_cm-1": 179, "symmetry": "B2u", "allowed_in": "infrared", "gruneisen_parameter": 0.69, "slope_cm-1_per_GPa": 1.4, "kinetic_energy_and_motion": "F 77%, Zn 17%"}, {"frequency_cm-1": 204, "symmetry": "Au", "allowed_in": "neither Raman nor infrared", "gruneisen_parameter": 0.38, "slope_cm-1_per_GPa": 0.9, "kinetic_energy_and_motion": "F 99%"}, {"frequency_cm-1": 206, "symmetry": "B3u", "allowed_in": "infrared", "gruneisen_parameter": 0.52, "slope_cm-1_per_GPa": 1.2, "kinetic_energy_and_motion": "F 72%, Zn 26%"}, {"frequency_cm-1": 215, "symmetry": "Ag", "allowed_in": "Raman", "gruneisen_parameter": 0.72, "slope_cm-1_per_GPa": 1.8, "kinetic_energy_and_motion": "F 100%"}, {"frequency_cm-1": 231, "symmetry": "B2u", "allowed_in": "infrared", "gruneisen_parameter": 1.86, "slope_cm-1_per_GPa": 4.9, "kinetic_energy_and_motion": "F 88%"}, {"frequency_cm-1": 242, "symmetry": "B1u", "allowed_in": "infrared", "gruneisen_parameter": 1.82, "slope_cm-1_per_GPa": 5.1, "kinetic_energy_and_motion": "F 82%"}, {"frequency_cm-1": 245, "symmetry": "Au", "allowed_in": "neither Raman nor infrared", "gruneisen_parameter": 1.15, "slope_cm-1_per_GPa": 3.2, "kinetic_energy_and_motion": "F 92%"}, {"frequency_cm-1": 250, "symmetry": "B3u", "allowed_in": "infrared", "gruneisen_parameter": 1.13, "slope_cm-1_per_GPa": 3.3, "kinetic_energy_and_motion": "F 93%"}, {"frequency_cm-1": 267, "symmetry": "B2u", "allowed_in": "infrared", "gruneisen_parameter": 2.21, "slope_cm-1_per_GPa": 6.8, "kinetic_energy_and_motion": "F 68%, Zn 27%"}, {"frequency_cm-1": 280, "symmetry": "B3g", "allowed_in": "Raman", "gruneisen_parameter": 0.68, "slope_cm-1_per_GPa": 2.2, "kinetic_energy_and_motion": "F 100%"}, {"frequency_cm-1": 280, "symmetry": "B1g", "allowed_in": "Raman", "gruneisen_parameter": 0.54, "slope_cm-1_per_GPa": 1.7, "kinetic_energy_and_motion": "F 100%"}, {"frequency_cm-1": 287, "symmetry": "B1u", "allowed_in": "infrared", "gruneisen_parameter": 1.95, "slope_cm-1_per_GPa": 6.5, "kinetic_energy_and_motion": "F 73%, Zn 21%"}, {"frequency_cm-1": 306, "symmetry": "B1u", "allowed_in": "infrared", "gruneisen_parameter": 0.62, "slope_cm-1_per_GPa": 2.2, "kinetic_energy_and_motion": "Zn 56%, F 43%"}, {"frequency_cm-1": 325, "symmetry": "Ag", "allowed_in": "Raman", "gruneisen_parameter": 1.01, "slope_cm-1_per_GPa": 3.8, "kinetic_energy_and_motion": "F 100%"}, {"frequency_cm-1": 328, "symmetry": "B2g", "allowed_in": "Raman", "gruneisen_parameter": 0.79, "slope_cm-1_per_GPa": 3.0, "kinetic_energy_and_motion": "F 100%"}, {"frequency_cm-1": 336, "symmetry": "Ag", "allowed_in": "Raman", "gruneisen_parameter": 0.81, "slope_cm-1_per_GPa": 3.1, "kinetic_energy_and_motion": "F 100%"}, {"frequency_cm-1": 339, "symmetry": "B3g", "allowed_in": "Raman", "gruneisen_parameter": 0.86, "slope_cm-1_per_GPa": 3.4, "kinetic_energy_and_motion": "F 100%"}, {"frequency_cm-1": 343, "symmetry": "B2g", "allowed_in": "Raman", "gruneisen_parameter": 1.38, "slope_cm-1_per_GPa": 5.4, "kinetic_energy_and_motion": "F 100%"}, {"frequency_cm-1": 359, "symmetry": "B1u", "allowed_in": "infrared", "gruneisen_parameter": 0.22, "slope_cm-1_per_GPa": 0.9, "kinetic_energy_and_motion": "F 68%, Al 28%"}, {"frequency_cm-1": 364, "symmetry": "B2u", "allowed_in": "infrared", "gruneisen_parameter": 0.26, "slope_cm-1_per_GPa": 1.1, "kinetic_energy_and_motion": "F 74%, Al 21%"}, {"frequency_cm-1": 389, "symmetry": "B3g", "allowed_in": "Raman", "gruneisen_parameter": 1.68, "slope_cm-1_per_GPa": 7.5, "kinetic_energy_and_motion": "F 100%; stretches Al–F"}, {"frequency_cm-1": 400, "symmetry": "B2u", "allowed_in": "infrared", "gruneisen_parameter": 0.98, "slope_cm-1_per_GPa": 4.5, "kinetic_energy_and_motion": "F 56%, Al 35%"}, {"frequency_cm-1": 412, "symmetry": "B1u", "allowed_in": "infrared", "gruneisen_parameter": 0.9, "slope_cm-1_per_GPa": 4.2, "kinetic_energy_and_motion": "F 61%, Al 29%"}, {"frequency_cm-1": 419, "symmetry": "B1g", "allowed_in": "Raman", "gruneisen_parameter": 1.91, "slope_cm-1_per_GPa": 9.2, "kinetic_energy_and_motion": "F 100%; stretches Al–F"}, {"frequency_cm-1": 420, "symmetry": "Ag", "allowed_in": "Raman", "gruneisen_parameter": 1.27, "slope_cm-1_per_GPa": 6.1, "kinetic_energy_and_motion": "F 100%"}, {"frequency_cm-1": 427, "symmetry": "B3u", "allowed_in": "infrared", "gruneisen_parameter": 0.79, "slope_cm-1_per_GPa": 3.9, "kinetic_energy_and_motion": "F 87%"}, {"frequency_cm-1": 443, "symmetry": "B3u", "allowed_in": "infrared", "gruneisen_parameter": 0.93, "slope_cm-1_per_GPa": 4.8, "kinetic_energy_and_motion": "F 53%, Al 37%"}, {"frequency_cm-1": 446, "symmetry": "Au", "allowed_in": "neither Raman nor infrared", "gruneisen_parameter": 0.88, "slope_cm-1_per_GPa": 4.5, "kinetic_energy_and_motion": "F 58%, Al 32%"}, {"frequency_cm-1": 530, "symmetry": "B2u", "allowed_in": "infrared", "gruneisen_parameter": 1.19, "slope_cm-1_per_GPa": 7.2, "kinetic_energy_and_motion": "Al 58%, F 42%; stretches Al–F"}, {"frequency_cm-1": 530, "symmetry": "B1u", "allowed_in": "infrared", "gruneisen_parameter": 1.2, "slope_cm-1_per_GPa": 7.3, "kinetic_energy_and_motion": "Al 56%, F 44%; stretches Al–F"}, {"frequency_cm-1": 538, "symmetry": "B2g", "allowed_in": "Raman", "gruneisen_parameter": 1.2, "slope_cm-1_per_GPa": 7.4, "kinetic_energy_and_motion": "F 100%"}, {"frequency_cm-1": 571, "symmetry": "B3g", "allowed_in": "Raman", "gruneisen_parameter": 1.11, "slope_cm-1_per_GPa": 7.3, "kinetic_energy_and_motion": "F 100%; stretches Al–F"}, {"frequency_cm-1": 599, "symmetry": "Ag", "allowed_in": "Raman", "gruneisen_parameter": 1.16, "slope_cm-1_per_GPa": 8.0, "kinetic_energy_and_motion": "F 100%; stretches Al–F"}, {"frequency_cm-1": 602, "symmetry": "B2u", "allowed_in": "infrared", "gruneisen_parameter": 1.35, "slope_cm-1_per_GPa": 9.3, "kinetic_energy_and_motion": "Al 50%, F 49%; stretches Al–F"}, {"frequency_cm-1": 607, "symmetry": "B1u", "allowed_in": "infrared", "gruneisen_parameter": 1.34, "slope_cm-1_per_GPa": 9.3, "kinetic_energy_and_motion": "Al 52%, F 48%; stretches Al–F"}, {"frequency_cm-1": 617, "symmetry": "Au", "allowed_in": "neither Raman nor infrared", "gruneisen_parameter": 1.4, "slope_cm-1_per_GPa": 9.9, "kinetic_energy_and_motion": "F 51%, Al 49%; stretches Al–F"}, {"frequency_cm-1": 621, "symmetry": "B3u", "allowed_in": "infrared", "gruneisen_parameter": 1.42, "slope_cm-1_per_GPa": 10.1, "kinetic_energy_and_motion": "F 54%, Al 45%; stretches Al–F"}], "bulk_modulus_GPa": 87, "percent_change_of_axes_for_1_percent_of_volume": {"a": 0.28, "b": 0.27, "c": 0.44}}, "ground_state": {"method": "r²SCAN", "program": "dft", "energy_above_hull_meV_per_atom": 1, "magnetic_order": "none"}, "notes_on_the_results": {"notes": ["The lowest frequency is too near zero to tell whether the crystal would distort, since for such a vibration a real one under 29 cm⁻¹ can't be told from an imaginary one.", "Its harmonic spectrum, by frozen waves, has a mode of 25i cm⁻¹ at q = (1/2, 0, 1/2), so the crystal may distort at 0 K, and all of this is for the undistorted structure."]}, "run_times": {"this_property": ["r²SCAN relaxation in a fixed cell, 6 runs (22 atoms, 5×5×5 k-mesh): from 8 s (1 step) to 19 s (4 steps) on 16 vCPUs (AMD EPYC), summing to 89 s.", "r²SCAN DFPT Γ-point phonons with their ground state, 3 runs (22 atoms, 72 k-points): 73 s to 1.8 min each on 16 vCPUs, summing to 4.4 min.", "Together these used 94 vCPU-minutes."]}}